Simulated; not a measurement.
{"formula": "Zr3Pt2AuAl3", "space_group": "P-62m", "property": "electric field gradients and quadrupole couplings", "method": {"name": "r²SCAN", "program": "dft", "known_error": "These runs use's own PAW data, which differ from the ground state's."}, "notes": ["The gradients are for atoms at rest. Vzz is the tensor's principal value of largest size. A coupling is the size of eQVzz/h, for the isotope's tabulated quadrupole moment Q (Stone, IAEA, INDC(NDS)-0833, 2021).", "Spin–orbit coupling is left out, which can move the gradients at and beside Pt and Au. In our tests it moved some heavy elements' by next to nothing, and Bi's in Bi₂Se₃ by over half.", "We haven't compared a gradient at Pt with measurement, so the known error doesn't cover it."], "caution": "Some of these results are doubtful; see the notes after them.", "values": {"sites": {"Zr": {"Vzz_1e21_V_per_m2": 9.15, "asymmetry": 0.75, "isotope": "91Zr", "quadrupole_coupling_size_MHz": 38.9, "highest_NQR_line_MHz": 10.7}, "Pt": {"Vzz_1e21_V_per_m2": 0.72, "asymmetry": 0.0}, "Au": {"Vzz_1e21_V_per_m2": -8.89, "asymmetry": 0.0, "Vzz_axis": "along c", "isotope": "197Au", "quadrupole_coupling_size_MHz": 118, "highest_NQR_line_MHz": 58.8}, "Al": {"Vzz_1e21_V_per_m2": -1.1, "asymmetry": 0.32, "isotope": "27Al", "quadrupole_coupling_size_MHz": 3.9, "highest_NQR_line_MHz": 1.15}}}, "structure": {"cell": {"a": 6.841, "c": 4.006}, "sites": [["Zr", "3f", 0.4202, 0, 0], ["Pt", "2d", "1/3", "2/3", 0.5], ["Au", "1a", 0, 0, 0], ["Al", "3g", 0.7463, 0, 0.5]], "relaxed_in": "r²SCAN", "starting_structure": "a calculated one from the Open Quantum Materials Database"}, "ground_state": {"method": "r²SCAN", "program": "dft", "energy_above_hull_meV_per_atom": 47, "magnetic_order": "none"}, "notes_on_the_results": {"notes": ["By Löwdin's projections in the DFT code, Au's d orbitals hold 9.46 electrons, and dxy + dx²−y² − (dxz + dyz)/2 − dz² is 0.00, with z along the axis of Vzz. These counts move charge from anions to cations, so they compare only between sites with like neighbours, and to about 0.03 electron. A positive imbalance makes Vzz more positive, but uneven p orbitals, which aren't counted, often outweigh it.", "The gradient at Pt is what is left of large parts that cancel.", "The gradient at Au is less sure than the known error says. Those of linear gold(I) were 11 to 38% too small, and those of square-planar gold(III) up to 1.9 mm/s off, most of all where the measured one is near zero.", "At Zr, Pt and Al, a coarser mesh of k-points may change the gradient by up to a quarter, or by 0.04 × 10²¹ V/m² where it is small."]}, "run_times": {"this_property": ["r²SCAN single point with electric field gradients (9 atoms, 2,880 k-points): 1.8 min on 4 vCPUs (Intel Xeon).", "r²SCAN single point with electric field gradients on a coarser k-mesh as a check (9 atoms, 1,600 k-points): 80 s on 4 vCPUs (Intel Xeon).", "r²SCAN single point (9 atoms, 768 k-points): 33 s on 4 vCPUs (AMD EPYC).", "Together these used 15 vCPU-minutes."]}}